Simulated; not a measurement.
{"layers_of": "C", "formula": "C", "series": "Only the coverage changes.", "face": "Rh(100)", "about": "Part of a network of reactions for the thermal atomic layer deposition of Rh on itself. The slab was cut from the crystal at rev-vdW-DF2's lattice (a = 3.811 Å), and is 7.6 Å thick, with its lowest 60% of atoms held. In rev-vdW-DF2 its surface energy is 14% above that of the lowest face that was tried, (111). In rev-vdW-DF2's tests of this slab with Cl, CO and an adatom, a finer k-mesh than the energies' moved an energy of adsorption by up to 0.01 eV (0.6%), a wider cell (where the site was the same) by 0.007 eV (0.4%), and more held layers by 0.02 eV (1.1%), where the percentages are of those energies' mean size.", "method": "Plane-wave PAW DFT in our DFT code. rev-vdW-DF2 made the structures and vibrations, from starts that learned potentials proposed, and r²SCAN+rVV10, optB88-vdW and RPBE are single points on those structures. optB88-vdW is close kin to rev-vdW-DF2, so their agreement shows little. RPBE has no dispersion, so it binds large fragments too weakly, to the slab and to each other. A star marks what is adsorbed. Energies are electronic, with no zero-point energy unless they say so. PET-MAD ran with D3 dispersion. The slab is Rh80, with its lowest 48 atoms held, in a cell of 1.16 nm² by 22.5 Å, with a dipole correction. Its k-mesh is 2×2 shifted for structures and 3×3 for energies, which are extrapolated from a Gaussian smearing of 0.2 eV. Each energy had a search for lower electronic states. rev-vdW-DF2's also tested for a magnet, and the other methods have spin only where it found one. Each layer is the lowest that was found with every copy whole and touching the slab, and with no atom of the slab over about 1.8 Å from its site. It has to repeat with the cell, so an order that doesn't fit is missed. Copies may not come within bonding distance, of about 1.25 single bonds, except by metal, Si or B atoms, or as bare P. Nothing here tests a layer against breaking up, or against a compound of the film.", "known_errors": ["Against 9 binding energies of H, O and small molecules on Ru, Rh and Ir, derived from measurements, the mean absolute error was 0.33 eV (29% of the mean size) in rev-vdW-DF2, 0.49 (43%) in r²SCAN+rVV10, 0.33 (29%) in optB88-vdW and 0.29 (25%) in RPBE. In rev-vdW-DF2, all of them were too strong. RPBE's error is mostly that of NH₃ and two alkanes, which it binds too weakly or not at all. In rev-vdW-DF2, 7 differences between them of over 0.2 eV (0.61 on average) were 25% off, and 100% had the right sign. So rev-vdW-DF2 missed our pass mark (0.2 eV and 25%, with differences under 50% off and 85% right in sign). Trends between faces are barely tested. No measured case had a halogen, a precursor or a large ligand, or was on Mo or a compound.", "Against the 7 densest layers seen in vacuum on Ru and Rh, the mean absolute error was 0.10 of a layer (17% of the mean size) in rev-vdW-DF2, 0.14 (23%) in r²SCAN+rVV10, 0.10 (17%) in optB88-vdW and 0.08 (14%) in RPBE. Ours end where one more molecule binds by under 30 kT, partly at assumed temperatures, and Cl's and Br's were 56% and 31% too dense in rev-vdW-DF2, though slow sticking may limit the measured ones. Against 2 measured falls of binding with coverage on Ru, the mean absolute error was 0.18 eV (41% of the mean size) in rev-vdW-DF2, 0.15 (34%) in r²SCAN+rVV10, 0.18 (40%) in optB88-vdW and 0.07 (16%) in RPBE. So rev-vdW-DF2 met our pass mark (20% in the layers, and 0.2 eV and 50% in the falls). No measured case was of a large ligand, or on Mo or a compound.", "For 42 random fragments and faces, a search twice as long from another seed differed by 0.010 eV a copy on average over 216 counts (4% of their mean change with coverage), and 0.24 at worst, where no atom of the slab had moved by over 0.8 Å. Where one had, it was 0.037 eV a copy on average over 69 counts (11% of their mean change with coverage), and 0.23 at worst.", "In 54 random cases with no spin in the narrower cells, VASP's r²SCAN+rVV10 gave the changes in a copy's mean energy with coverage within 0.011 eV of this program's on average (2.4% of their mean size), and 0.05 eV at worst."], "search": "At each count the learned potential PET-MAD began 64 to 144 relaxations, of ordered and random arrangements and of changes to the lowest. Another learned potential also ranked the lowest, with short anneals. DFT relaxed up to 4 of each count, and a lower one may exist.", "reaction": "CH4(g) → C* + 2 H2(g)", "how_to_read": "A further copy's energy is the mean for those added since the row before. Structures have z from the clean slab's highest atom. Only the last listed copy vibrates, with everything else still, and it needn't be a typical one.", "clean_face_in_rev-vdW-DF2": {"sides_Å": [[10.78, 0.0], [0.0, 10.78]], "repeats_of_its_smallest_cell": 16, "work_function_eV": 5.37, "highest_atoms_Å": "Rh 1.35 1.35 -1.82; Rh 1.35 4.04 -1.82; Rh 1.35 6.74 -1.82; Rh 1.35 9.43 -1.82; Rh 4.04 1.35 -1.82; Rh 4.04 4.04 -1.82; Rh 4.04 6.74 -1.82; Rh 4.04 9.43 -1.82; Rh 6.74 1.35 -1.82; Rh 6.74 4.04 -1.82; Rh 6.74 6.74 -1.82; Rh 6.74 9.43 -1.82; Rh 9.43 1.35 -1.82; Rh 9.43 4.04 -1.82; Rh 9.43 6.74 -1.82; Rh 9.43 9.43 -1.82; Rh 0.00 0.00 0.00; Rh 0.00 2.70 0.00; Rh 0.00 5.39 0.00; Rh 0.00 8.09 0.00; Rh 2.70 0.00 0.00; Rh 2.70 2.70 0.00; Rh 2.70 5.39 0.00; Rh 2.70 8.09 0.00; Rh 5.39 0.00 0.00; Rh 5.39 2.70 0.00; Rh 5.39 5.39 0.00; Rh 5.39 8.09 0.00; Rh 8.09 0.00 0.00; Rh 8.09 2.69 0.00; Rh 8.08 5.39 0.00; Rh 8.09 8.09 0.00"}, "layers": [{"copies": 1, "per_nm²": 0.9, "each_further_copy_eV": {"rev-vdW-DF2": 0.63, "r²SCAN+rVV10": 0.63, "optB88-vdW": 0.75, "RPBE": 1.02, "range": "0.39 eV, 51% of their mean size (0.12 eV without RPBE)", "signs": "agree"}, "in_rev-vdW-DF2": {"copies_by_their_bonds": {"C to 5 Rh": 1}, "bonds_to_the_slab_Å": {"C–Rh": "1.99 to 2.11"}, "mean_bader_charge_e": -0.55, "work_function_eV": 5.42, "largest_move_of_a_slab_atom_Å": 0.13, "the_last_copy's_wavenumbers_cm-1": "310 531 531", "structure_Å": "C 9.43 6.74 0.26"}}, {"copies": 4, "per_nm²": 3.4, "each_further_copy_eV": {"rev-vdW-DF2": 0.72, "r²SCAN+rVV10": 0.72, "optB88-vdW": 0.85, "RPBE": 1.12, "range": "0.40 eV, 47% of their mean size (0.13 eV without RPBE)", "signs": "agree"}, "mean_of_all_copies_eV": {"rev-vdW-DF2": 0.7, "r²SCAN+rVV10": 0.69, "optB88-vdW": 0.82, "RPBE": 1.09}, "in_rev-vdW-DF2": {"copies_by_their_bonds": {"C to 5 Rh": 4}, "bonds_to_the_slab_Å": {"C–Rh": "1.94 to 2.17"}, "to_the_nearest_other_copy_Å": "4.05", "mean_bader_charge_e": -0.56, "work_function_eV": 5.57, "largest_move_of_a_slab_atom_Å": 0.19, "the_last_copy's_wavenumbers_cm-1": "265 557 572", "structure_Å": "C 3.96 6.82 0.32; C 9.35 9.35 0.32; C 6.82 3.96 0.32; C 1.43 1.43 0.31"}}, {"copies": 6, "per_nm²": 5.2, "each_further_copy_eV": {"rev-vdW-DF2": 1.11, "r²SCAN+rVV10": 1.15, "optB88-vdW": 1.21, "RPBE": 1.46, "range": "0.35 eV, 28% of their mean size (0.10 eV without RPBE)", "signs": "agree"}, "mean_of_all_copies_eV": {"rev-vdW-DF2": 0.83, "r²SCAN+rVV10": 0.85, "optB88-vdW": 0.95, "RPBE": 1.22}, "in_rev-vdW-DF2": {"copies_by_their_bonds": {"C to 5 Rh": 4, "C to 4 Rh": 2}, "bonds_to_the_slab_Å": {"C–Rh": "1.94 to 2.48"}, "to_the_nearest_other_copy_Å": "2.88 to 3.91", "mean_bader_charge_e": -0.54, "work_function_eV": 5.68, "largest_move_of_a_slab_atom_Å": 0.19, "the_last_copy_is_bonded": "C to 5 Rh", "the_last_copy's_wavenumbers_cm-1": "260 555 559", "structure_Å": "C 9.40 6.69 0.71; C 4.08 6.69 0.71; C 6.74 9.44 0.62; C 1.35 3.92 0.47; C 6.74 1.51 0.20; C 1.35 9.48 0.48"}}, {"copies": 8, "per_nm²": 6.9, "each_further_copy_eV": {"rev-vdW-DF2": 1.14, "r²SCAN+rVV10": 1.21, "optB88-vdW": 1.24, "RPBE": 1.49, "range": "0.35 eV, 28% of their mean size (0.10 eV without RPBE)", "signs": "agree"}, "mean_of_all_copies_eV": {"rev-vdW-DF2": 0.91, "r²SCAN+rVV10": 0.94, "optB88-vdW": 1.03, "RPBE": 1.28}, "in_rev-vdW-DF2": {"copies_by_their_bonds": {"C to 4 Rh": 8}, "bonds_to_the_slab_Å": {"C–Rh": "1.99 to 2.00"}, "to_the_nearest_other_copy_Å": "3.81", "mean_bader_charge_e": -0.56, "work_function_eV": 5.8, "largest_move_of_a_slab_atom_Å": 0.13, "the_last_copy's_wavenumbers_cm-1": "355 527 529", "structure_Å": "C 1.35 9.43 0.71; C 6.74 4.04 0.71; C 6.74 9.43 0.71; C 4.04 6.74 0.71; C 9.43 1.35 0.71; C 4.04 1.35 0.71; C 1.35 4.04 0.70; C 9.43 6.74 0.71"}}, {"copies": 10, "per_nm²": 8.6, "each_further_copy_eV": {"rev-vdW-DF2": 1.84, "r²SCAN+rVV10": 1.95, "optB88-vdW": 1.89, "RPBE": 2.16, "range": "0.32 eV, 16% of their mean size (0.11 eV without RPBE)", "signs": "agree"}, "mean_of_all_copies_eV": {"rev-vdW-DF2": 1.1, "r²SCAN+rVV10": 1.14, "optB88-vdW": 1.2, "RPBE": 1.46}, "in_rev-vdW-DF2": {"copies_by_their_bonds": {"C to 4 Rh": 8, "C to 6 Rh": 1, "C to 5 Rh": 1}, "bonds_to_the_slab_Å": {"C–Rh": "1.93 to 2.07"}, "to_the_nearest_other_copy_Å": "2.94 to 3.73", "copies_under_a_slab_atom": 1, "mean_bader_charge_e": -0.54, "work_function_eV": 5.73, "largest_move_of_a_slab_atom_Å": 0.5, "the_last_copy_is_bonded": "C to 5 Rh", "the_last_copy's_wavenumbers_cm-1": "528 616 619", "structure_Å": "C 1.35 1.25 0.83; C 4.17 4.04 0.85; C 1.39 6.86 0.96; C 4.07 9.45 0.77; C 9.30 4.04 0.89; C 6.72 1.35 0.75; C 10.79 8.07 -1.71; C 6.73 6.75 0.75; C 9.38 9.47 0.84; C 1.33 4.08 -0.01"}}, {"copies": 12, "per_nm²": 10.3, "each_further_copy_eV": {"rev-vdW-DF2": 1.76, "r²SCAN+rVV10": 1.86, "optB88-vdW": 1.78, "RPBE": 2.05, "range": "0.29 eV, 16% of their mean size (0.10 eV without RPBE)", "signs": "agree"}, "mean_of_all_copies_eV": {"rev-vdW-DF2": 1.21, "r²SCAN+rVV10": 1.26, "optB88-vdW": 1.3, "RPBE": 1.56}, "in_rev-vdW-DF2": {"copies_by_their_bonds": {"C to 4 Rh": 8, "C to 6 Rh": 2, "C to 5 Rh": 2}, "bonds_to_the_slab_Å": {"C–Rh": "1.91 to 2.14"}, "to_the_nearest_other_copy_Å": "3.00 to 3.64", "copies_under_a_slab_atom": 2, "mean_bader_charge_e": -0.53, "work_function_eV": 5.68, "largest_move_of_a_slab_atom_Å": 0.76, "the_last_copy_is_bonded": "C to 5 Rh", "the_last_copy's_wavenumbers_cm-1": "531 592 621", "structure_Å": "C 5.39 2.70 -1.73; C 1.49 1.21 1.11; C 4.14 4.09 0.97; C 9.47 1.39 -0.02; C 1.39 6.84 0.97; C 4.06 9.42 0.81; C 9.29 4.18 1.11; C 6.64 1.30 0.97; C 10.78 8.08 -1.73; C 6.73 6.75 0.81; C 9.39 9.33 0.97; C 1.31 4.00 -0.02"}}, {"copies": 14, "per_nm²": 12.0, "each_further_copy_eV": {"rev-vdW-DF2": 1.78, "r²SCAN+rVV10": 1.86, "optB88-vdW": 1.83, "RPBE": 2.12, "range": "0.34 eV, 18% of their mean size (0.08 eV without RPBE)", "signs": "agree"}, "mean_of_all_copies_eV": {"rev-vdW-DF2": 1.29, "r²SCAN+rVV10": 1.35, "optB88-vdW": 1.37, "RPBE": 1.64}, "in_rev-vdW-DF2": {"copies_by_their_bonds": {"C to 4 Rh": 8, "C to 5 Rh": 3, "C to 6 Rh": 3}, "bonds_to_the_slab_Å": {"C–Rh": "1.90 to 2.15"}, "to_the_nearest_other_copy_Å": "2.89 to 3.34", "copies_under_a_slab_atom": 3, "mean_bader_charge_e": -0.52, "work_function_eV": 5.64, "largest_move_of_a_slab_atom_Å": 0.74, "the_last_copy_is_bonded": "C to 4 Rh", "the_last_copy's_wavenumbers_cm-1": "364 516 579", "structure_Å": "C 1.43 1.32 1.02; C 6.64 1.45 1.19; C 9.53 9.32 1.18; C 6.72 9.44 -0.03; C 5.51 2.67 -1.73; C 2.61 2.69 -1.72; C 10.76 8.11 -1.73; C 6.87 6.61 1.13; C 3.92 9.54 1.15; C 1.24 6.70 1.02; C 4.04 3.96 1.04; C 4.06 6.75 -0.02; C 9.41 1.32 -0.01; C 9.43 4.15 0.98"}}, {"copies": 16, "per_nm²": 13.8, "mean_of_all_copies_eV": {"rev-vdW-DF2": 1.41, "r²SCAN+rVV10": 1.48, "optB88-vdW": 1.47, "RPBE": 1.74}, "in_rev-vdW-DF2": {"copies_by_their_bonds": {"C to 4 Rh": 8, "C to 6 Rh": 6, "C to 5 Rh": 2}, "bonds_to_the_slab_Å": {"C–Rh": "1.95 to 2.14"}, "to_the_nearest_other_copy_Å": "3.10 to 3.45", "copies_under_a_slab_atom": 2, "mean_bader_charge_e": -0.53, "work_function_eV": 5.6, "largest_move_of_a_slab_atom_Å": 1.56, "the_last_copy_is_bonded": "C to 6 Rh", "the_last_copy's_wavenumbers_cm-1": "412 504 516", "structure_Å": "C 4.09 2.70 1.33; C 3.99 8.09 1.33; C 6.71 0.07 1.34; C 1.37 -0.07 1.34; C 0.08 8.09 -1.75; C 1.32 2.70 -0.23; C 8.00 2.70 -1.75; C 4.04 5.39 -0.28; C 9.49 8.09 1.41; C 6.71 5.32 1.34; C 9.37 2.70 1.41; C 1.37 5.46 1.34; C 9.43 5.39 -0.15; C 6.76 8.09 -0.23; C 9.43 0.00 -0.15; C 4.04 0.00 -0.28"}}, {"copies": 18, "per_nm²": 15.5, "mean_of_all_copies_eV": {"rev-vdW-DF2": 1.5, "r²SCAN+rVV10": 1.56, "optB88-vdW": 1.55, "RPBE": 1.82}, "in_rev-vdW-DF2": {"copies_by_their_bonds": {"C to 5 Rh": 8, "C to 6 Rh": 4, "C to 4 Rh": 4, "C to 3 Rh": 2}, "bonds_to_the_slab_Å": {"C–Rh": "1.88 to 2.50"}, "to_the_nearest_other_copy_Å": "2.59 to 3.36", "copies_under_a_slab_atom": 10, "mean_bader_charge_e": -0.51, "work_function_eV": 5.48, "largest_move_of_a_slab_atom_Å": 1.69, "the_last_copy_is_bonded": "C to 5 Rh", "the_last_copy's_wavenumbers_cm-1": "439 592 645", "structure_Å": "C 2.52 10.30 -0.44; C 1.76 3.77 0.25; C 10.57 1.31 -0.07; C 10.42 9.56 1.58; C 9.85 3.94 1.66; C 2.80 2.64 -1.84; C 4.36 4.39 1.57; C 4.14 8.93 1.63; C 7.65 1.38 1.61; C 1.56 6.78 0.47; C 5.60 2.68 -1.81; C -0.08 8.09 -1.76; C 7.83 9.78 -0.22; C 9.30 6.55 0.25; C 5.29 8.08 -1.60; C 6.69 6.89 1.36; C 7.13 4.03 0.26; C 4.84 1.48 0.72"}}, {"copies": 20, "per_nm²": 17.2, "mean_of_all_copies_eV": {"rev-vdW-DF2": 1.56, "r²SCAN+rVV10": 1.65, "optB88-vdW": 1.62, "RPBE": 1.9}, "in_rev-vdW-DF2": {"copies_by_their_bonds": {"C to 6 Rh": 9, "C to 4 Rh": 8, "C to 5 Rh": 3}, "bonds_to_the_slab_Å": {"C–Rh": "1.88 to 2.27"}, "to_the_nearest_other_copy_Å": "2.40 to 3.18", "copies_under_a_slab_atom": 6, "mean_bader_charge_e": -0.51, "work_function_eV": 5.61, "largest_move_of_a_slab_atom_Å": 1.76, "the_last_copy_is_bonded": "C to 4 Rh", "the_last_copy's_wavenumbers_cm-1": "357 423 518", "structure_Å": "C 2.68 9.49 -0.10; C 5.39 1.37 -0.06; C 5.41 4.07 1.61; C 10.78 9.44 1.61; C 10.79 4.04 1.76; C 5.39 8.12 -0.98; C 2.64 2.61 -1.87; C 2.82 6.79 1.61; C 8.09 1.35 1.63; C 10.78 8.09 -1.87; C 8.12 2.60 -1.87; C 8.10 9.49 -0.10; C 5.40 5.45 -0.83; C 8.18 4.13 0.06; C 10.78 6.66 0.06; C 7.95 6.84 1.60; C 10.79 1.37 -0.04; C 2.70 1.37 1.63; C 2.62 4.13 0.05; C 5.37 9.43 1.58"}}], "denser_layers": "With 21 copies PET-MAD's relaxations left no such layer: two copies came within bonding distance (24 starts); one of the slab's atoms left its site (8 starts). DFT didn't try that count. So the last row is where the search ended, and a real layer may saturate before or after it.", "whether_the_methods_agree_on_further_copies": {"margin_eV": 0.05, "on_each_member's_sign": {"agree": 7, "disagree": 0}, "on_each_pair's_order": {"agree": 18, "disagree": 0, "too_close_to_tell": 3}}, "doubts": ["Some of these results are doubtful; see the notes after them."], "notes_on_the_results": {"doubts": ["With 16, 18, 20 in the cell, atoms of the slab move by up to 1.8 Å, which the listed structures don't show. So those energies include a lifting of atoms or a rebuilding of the face, which wasn't searched for itself. They can lie several eV a cell above the lowest, so no further copy's energy is listed between such a row and the next.", "With 16, 20 in the cell, the slab's top atoms have slid sideways together, by up to 1.4 Å. Whether a thicker slab would do so wasn't tested."]}, "run_times": ["a search for a fragment's layers with the learned potential PET-MAD (102 atoms): 4,372 s on 16 vCPUs (Intel Xeon).", "anneals by molecular dynamics, and relaxations with a learned potential, and not DFT, 10 runs (81 to 100 atoms): 83 to 135 s each on one shared H100.", "relaxations with a learned potential, and not DFT, 10 runs (81 to 100 atoms): 1 to 2 s each on one shared H100.", "rev-vdW-DF2 relaxation of a slab in our DFT code, 36 runs (80 to 100 atoms): 56 to 891 s each on 16 vCPUs (AMD EPYC, Intel Xeon).", "rev-vdW-DF2 single point on a slab in our DFT code, with a search for lower electronic states, 12 runs (80 to 100 atoms): 26 to 1,239 s each on 16 vCPUs (AMD EPYC, Intel Xeon).", "r²SCAN+rVV10 single point on a slab in our DFT code, with a search for lower electronic states, 11 runs (80 to 100 atoms): 164 to 611 s each on 16 vCPUs (AMD EPYC, Intel Xeon).", "optB88-vdW single point on a slab in our DFT code, with a search for lower electronic states, 11 runs (80 to 100 atoms): 46 to 190 s each on 16 vCPUs (AMD EPYC, Intel Xeon).", "RPBE single point on a slab in our DFT code, with a search for lower electronic states, 11 runs (80 to 100 atoms): 41 to 151 s each on 16 vCPUs (AMD EPYC, Intel Xeon).", "rev-vdW-DF2 force constants of an adsorbate by finite differences in our DFT code, 10 runs (81 to 100 atoms): 104 to 550 s each on 16 vCPUs (AMD EPYC, Intel Xeon)."]}